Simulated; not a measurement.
{"formula": "HgI", "space_group": "I4/mmm", "property": "band gap", "method": {"name": "HSE06, without phonons or spin–orbit coupling, but for the values that name the coupling", "program": "dft", "known_error": ""}, "notes": ["HSE06's band edges were sought on its k-mesh, at points where the ground state's bands lie at or near their edges, and where its own levels pointed to a narrower gap. So a place that symmetry doesn't fix is usually taken from those bands, and is only rough.", "The change that spin–orbit coupling makes to the gap is from HSE06 made self-consistent with it.", "Coordinates of k are in the reciprocal axes of the conventional cell."], "structure": {"cell": {"a": 4.89, "c": 11.753}, "sites": [["Hg", "4e", 0, 0, 0.1111], ["I", "4e", 0, 0, 0.3467]], "relaxed_in": "r²SCAN+rVV10", "starting_structure": "a measured one from the Crystallography Open Database"}, "values": {"band_gap_eV": 2.18, "gap_type": "indirect", "valence_top_at": "near k = (0.4, 0, 0)", "conduction_bottom_at": "near k = (0, 0, 0.62)", "least_direct_gap_eV": 2.63, "least_direct_gap_at": "near k = (0, 0, 0.67)", "band_gap_with_spin_orbit_eV": 2.12, "least_direct_gap_with_spin_orbit_eV": 2.49}, "measured": ["The measured band gap is 2.37 eV, at 300 K, by optical absorption, on a single crystal, taken here to be of the form with space group I4/mmm (quoted by Strehlow and Cook).", "A measured gap includes the effects of vibrations and of spin–orbit coupling, which usually narrow it, and an optical one is lower again by the exciton's binding. Where the gap is indirect, a value that isn't said to be direct or indirect may be the lowest direct gap."], "ground_state": {"method": "r²SCAN+rVV10", "program": "dft", "energy_above_hull_meV_per_atom": 0, "band_gap_eV": 1.7, "band_gap_with_spin_orbit_eV": 1.64, "magnetic_order": "none"}, "run_times": {"this_property": ["HSE06 single point with band energies, 2 runs (4 atoms): 7 s (32 k-points, bands at 3 k-points) and 13 s (75 k-points, bands at 5 k-points) on 16 vCPUs (AMD EPYC).", "HSE06+SOC single point with band energies (4 atoms, 32 k-points, bands at 3 k-points): 42 s on 16 vCPUs (AMD EPYC).", "Together these used 17 vCPU-minutes."]}}